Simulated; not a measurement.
{"formula": "ScNiGa2", "space_group": "Cmcm", "property": "Bader charges", "method": {"name": "r²SCAN, with Bader's analysis of the density", "program": "our DFT code", "known_error": "In our tests on over 100 crystals, our DFT code's and VASP's mean charges of an element differed by 0.01 e in the median, and by about 0.3 e at most, in perchlorates, where our DFT code's match a calculation with all the electrons."}, "notes": ["A Bader charge is not an oxidation state: in a salt it's usually smaller, and in an alloy it also counts how the atoms share the space.", "Our own script averages the atoms' charges, and gives any maximum of the density on a bond between two like atoms of a non-metal or metalloid to those atoms.", "Electrons between the atoms, as in an electride, count as an atom's unless the density has a maximum there."], "values": {"mean_charges_e": {"Sc": 1.55, "Ni": -0.92, "Ga": -0.32}, "mean_basin_volumes_Å3": {"Sc": 11.2, "Ni": 15.8, "Ga": 17.1}}, "structure": {"cell": {"a": 4.015, "b": 9.507, "c": 6.41}, "sites": [["Sc", "4c", 0, 0.0755, 0.25], ["Ni", "4c", 0, 0.7931, 0.25], ["Ga", "8f", 0, 0.3621, 0.0506]], "relaxed_in": "r²SCAN", "starting_structure": "a measured one from the Crystallography Open Database"}, "ground_state": {"method": "r²SCAN", "program": "our DFT code", "energy_above_hull_meV_per_atom": 0, "magnetic_order": "none"}, "run_times": {"this_property": ["Our DFT code, r²SCAN single point with Bader charges (8 atoms, 800 k-points): 19 s on 4 vCPUs (AMD EPYC)."]}}